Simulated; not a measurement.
{"formula": "Ba4ZrTi3O12", "space_group": "I4mm", "property": "relaxed structure and formation energy", "method": {"name": "r²SCAN", "program": "dft", "known_error": "On oxides and halides in our tests, it missed measured formation enthalpies by 0.07 eV per atom and volumes by 1% on average. Its competing phases and elements may have used one too. Put on one zero, their energies agreed within 0.13 meV per atom in nine of ten, but about one magnetic run in fifty ended in another state."}, "notes": ["A learned potential took the relaxation's first steps, and DFT finished it. No distortion of lower symmetry was looked for, except any that an order of spins or orbitals brings, so the crystal may be unstable against one.", "The hull is built from a list of measured and predicted phases of these elements, in the same method. Most of those were relaxed by a learned potential and then loosely by DFT, which in a few left the potential's cell as it was.", "In our tests the cohesive energies of 22 transition metals missed by 0.4 eV per atom on average, and a compound carries its elements' errors in proportion.", "A label such as Ti1 counts that element's sites, in the structure's order.", "Our list of phases has no other structure of this formula, so none was compared.", "The gap in r²SCAN is typically 20 to 30% too narrow, by our tests."], "caution": "Some of these results are doubtful; see the notes after them.", "structure": {"cell": {"a": 8.073, "c": 8.209}, "sites": [["Ba", "8c", 0.2493, 0.2493, 0], ["Zr", "2a", 0, 0, 0.2525], ["Ti", "2a", 0, 0, 0.7505], ["Ti", "4b", 0, 0.5, 0.2376], ["O", "2a", 0, 0, -0.0004], ["O", "2a", 0, 0, 0.5147], ["O", "4b", 0, 0.5, 0.0163], ["O", "8d", 0.2496, 0, 0.7561], ["O", "8d", 0.2585, 0, 0.2594]], "relaxed_in": "r²SCAN", "before_relaxation": {"source": "an ordered model of a disordered alloy, made by putting other elements into a structure from the Materials Project or the Crystallography Open Database and relaxing it with the learned potential PET-OMat", "space_group": "I4mm", "cell": {"a": 8.134, "c": 8.353}, "sites": [["Ba", "8c", 0.2488, 0.2488, 0], ["Zr", "2a", 0, 0, 0.2514], ["Ti", "2a", 0, 0, 0.7472], ["Ti", "4b", 0, 0.5, 0.238], ["O", "2a", 0, 0, 0.0058], ["O", "2a", 0, 0, 0.5182], ["O", "4b", 0, 0.5, 0.0204], ["O", "8d", 0.2495, 0, 0.7585], ["O", "8d", 0.2582, 0, 0.2629]]}}, "values": {"formation_energy_eV_per_atom": -3.449, "energy_above_hull_meV_per_atom": 7, "cohesive_energy_eV_per_atom": 6.55, "band_gap_eV": 2.47, "density_g_per_cm3": 6.06, "volume_Å3_per_atom": 13.37, "magnetic_order": "none", "dimensions_of_bonding": 3, "is_polar": true, "nearest_neighbours_Å": {"Ti–O": 1.82, "Zr–O": 2.08, "Ba–O": 2.83}, "neighbours": {"Ba": "12 O at 2.83 to 2.93 Å [BaO₁₂ cuboctahedron]", "Zr": "6 O (1 at 2.08, 4 at 2.09 and 1 at 2.15 Å) [ZrO₆ octahedron]", "Ti1": "6 O (1 at 1.94, 4 at 2.02 and 1 at 2.04 Å) [TiO₆ octahedron]", "Ti2": "6 O (5 at 1.82 to 2.03 and 1 at 2.29 Å) [TiO₆ octahedron, uneven bonds, angles 85 to 95°]", "O1, O2 and O5": "1 Ti at 1.94 to 2.04 Å, 1 Zr at 2.08 to 2.15 Å (Ti–O–Zr 173 to 180°) and 4 Ba at 2.83 to 2.93 Å", "O3": "2 Ti at 1.82 and 2.29 Å (180° apart) and 4 Ba at 2.86 Å", "O4": "2 Ti at 2.02 and 2.03 Å (174° apart) and 4 Ba (2 at 2.84 and 2 at 2.92 Å)"}, "shortest_distances_of_other_pairs_Å": {"Ba–Ti": 3.46, "Ba–Zr": 3.51}, "lowest_mixture_of_other_formulas": [{"formula": "BaTiO3", "space_group": "R3m", "share_of_atoms": 0.75, "formation_energy_eV_per_atom": -3.408, "structure_is_from": "the Materials Project"}, {"formula": "BaZrO3", "space_group": "Pm-3m", "share_of_atoms": 0.25, "formation_energy_eV_per_atom": -3.596, "structure_is_from": "the Materials Project"}], "energy_above_that_mixture_meV_per_atom": 7}, "notes_on_the_results": {"notes": ["Through its 12 O, Ba shares faces with 6 Ba, 2 Zr and 6 Ti, and corners with 12 Ba. Through its 6 O, Zr shares faces with 8 Ba, and corners with 6 Ti. Through its 6 O, each Ti shares faces with 8 Ba, and corners with 2 Zr and 4 Ti (Ti–O–Ti 174 to 180°).", "The formation energy is relative to bcc Ba, ω-Zr (lower in r²SCAN than its usual form), ω-Ti (lower in r²SCAN than its usual form) and O₂ molecules.", "No moments survive from a start with parallel spins.", "Whether the band gap is direct is left open, since the calculated cell is nearly 4 copies of a smaller one, whose bands it folds together."]}, "run_times": {"relaxation_and_ground_state": ["The learned potential PET-MAD, first guess at the structure, which DFT may not use (20 atoms): 17 s on 4 vCPUs (Intel Xeon).", "r²SCAN single point (20 atoms, 32 k-points, spin-polarised): 19 s on 4 vCPUs (AMD EPYC).", "r²SCAN relaxation (20 atoms, 32 k-points, 7 steps): 20 s on 4 vCPUs (AMD EPYC).", "r²SCAN relaxation (20 atoms, 192 k-points, 2 steps): 11 s on 16 vCPUs (AMD EPYC).", "r²SCAN single point with band energies, 2 runs (20 atoms, 32 k-points): 13 s (bands at 6 k-points) and 24 s (bands at 37 k-points) on 4 vCPUs (AMD EPYC).", "Together these used 9.1 vCPU-minutes."]}}